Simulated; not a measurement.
{"formula": "HfNiRhIr", "space_group": "Pmmm", "property": "relaxed structure and formation energy", "method": {"name": "r²SCAN", "program": "dft", "known_error": "On magnetic metals in our tests, it missed measured formation enthalpies by 0.08 eV per atom and volumes by 2% on average. Its competing phases and elements may have used any of our builds. Put on one zero, their energies agreed within 0.13 meV per atom in nine of ten, but about one magnetic run in fifty ended in another state."}, "notes": ["A learned potential took the relaxation's first steps, and DFT finished it. No distortion of lower symmetry was looked for, except any that an order of spins or orbitals brings, so the crystal may be unstable against one.", "The values with spin–orbit coupling rest on a further run, with no atom moved and the spins started along c. All the others leave it out.", "The hull is built from a list of measured and predicted phases of these elements, in the same method. Most of those were relaxed by a learned potential and then loosely by DFT, which in a few left the potential's cell as it was.", "In our tests the cohesive energies of 22 transition metals missed by 0.4 eV per atom on average, and a compound carries its elements' errors in proportion.", "The states at the Fermi level are averaged over about 0.1 eV.", "The formation energy is relative to hcp Hf, ferromagnetic fcc Ni, fcc Rh and fcc Ir.", "Our list of phases has no other structure of this formula, so none was compared."], "caution": "Some of these results are doubtful; see the notes after them.", "values": {"formation_energy_eV_per_atom": -0.704, "energy_above_hull_meV_per_atom": 15, "cohesive_energy_eV_per_atom": 6.6, "band_gap_eV": 0.0, "states_at_fermi_level_per_eV_per_atom": 0.76, "unenhanced_sommerfeld_coefficient_mJ_per_K2_per_mol_of_atoms": 1.8, "density_g_per_cm3": 15.32, "volume_Å3_per_atom": 14.42, "magnetic_order": "ferromagnetic", "kind_of_order_is_decided_in_this_method": false, "net_moment_μB_per_formula_unit": 0.43, "formation_energy_with_spin_orbit_eV_per_atom": -0.706, "band_gap_with_spin_orbit_eV": 0.0, "states_at_fermi_level_with_spin_orbit_per_eV_per_atom": 0.75, "dimensions_of_bonding": 3, "is_polar": false, "nearest_neighbours_Å": {"Hf–Rh": 2.71, "Ni–Ir": 2.71}, "neighbours": {"Hf": "4 Rh at 2.71 Å, 4 Ir at 2.72 Å and 4 Ni at 2.77 Å [cuboctahedron]", "Ni": "4 Ir at 2.71 Å, 4 Rh at 2.72 Å and 4 Hf at 2.77 Å [cuboctahedron]", "Rh": "4 Hf at 2.71 Å, 4 Ni at 2.72 Å and 4 Ir at 2.77 Å [cuboctahedron]", "Ir": "4 Ni at 2.71 Å, 4 Hf at 2.72 Å and 4 Rh at 2.77 Å [cuboctahedron]"}, "shortest_distances_of_other_pairs_Å": {"Hf–Hf": 3.76, "Ni–Ni": 3.76, "Rh–Rh": 3.76, "Ir–Ir": 3.76}, "lowest_mixture_of_other_formulas": [{"formula": "HfRhIr2", "space_group": "P4/mmm", "share_of_atoms": 0.5, "formation_energy_eV_per_atom": -0.829, "structure_is_from": "Alexandria"}, {"formula": "HfNi2Rh", "space_group": "P4/mmm", "share_of_atoms": 0.5, "formation_energy_eV_per_atom": -0.609, "structure_is_from": "Alexandria"}], "energy_above_that_mixture_meV_per_atom": 15}, "structure": {"cell": {"a": 3.761, "b": 3.897, "c": 3.936}, "sites": [["Hf", "1a", 0, 0, 0], ["Ni", "1g", 0, 0.5, 0.5], ["Rh", "1f", 0.5, 0.5, 0], ["Ir", "1d", 0.5, 0, 0.5]], "relaxed_in": "r²SCAN", "before_relaxation": {"source": "a calculated one from the Alexandria database", "space_group": "Pmmm", "cell": {"a": 3.81, "b": 3.933, "c": 3.942}, "sites": [["Hf", "1a", 0, 0, 0], ["Ni", "1g", 0, 0.5, 0.5], ["Rh", "1f", 0.5, 0.5, 0], ["Ir", "1d", 0.5, 0, 0.5]]}}, "notes_on_the_results": {"notes": ["The magnetic order is undecided, since the lowest states are too close to rank with confidence. DFT often gives a metal weak moments that the real one lacks, so this one's may not be real."]}, "run_times": {"relaxation_and_ground_state": ["The learned potential PET-OMat, first guess at the structure, which DFT may not use (4 atoms): 9 s on 4 vCPUs (AMD EPYC).", "r²SCAN single point, 19 runs: from 8 s (4 atoms, 588 k-points, light settings) to 88 s (8 atoms, 320 k-points, spin-polarised, light settings) on 4 vCPUs (AMD EPYC), summing to 8.5 min.", "r²SCAN single point, 2 runs (8 atoms, spin-polarised): 10 s (7×7×7 k-mesh, light settings) and 33 s (1,728 k-points) on 16 vCPUs (AMD EPYC).", "r²SCAN relaxation (4 atoms, 640 k-points, 5 steps): 18 s on 4 vCPUs (AMD EPYC).", "r²SCAN relaxation, 5 runs: from 17 s (4 atoms, 3,456 k-points, 5 steps) to 47 s (8 atoms, 1,728 k-points, spin-polarised, 4 steps) on 16 vCPUs (AMD EPYC), summing to 2.0 min.", "r²SCAN single point with band energies (4 atoms, 3,456 k-points, bands at 559 k-points, spin-polarised): 23 s on 16 vCPUs (AMD EPYC).", "r²SCAN single point with density of states (4 atoms, 2,662 k-points, spin-polarised): 19 s on 16 vCPUs (AMD EPYC).", "r²SCAN+SOC single point with density of states (4 atoms, 2,662 k-points): 43 s on 16 vCPUs (AMD EPYC).", "Together these used 1.7 vCPU-hours."]}}